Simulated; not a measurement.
{"formula": "Ba2CuUO6", "space_group": "I4/mmm", "property": "magnetic ground state among collinear orders", "method": {"name": "r²SCAN+U (U = 3 eV on Cu)", "program": "dft", "known_error": "It can choose the wrong order, or give one to a crystal that really has none, and on three antiferromagnets of divalent Cu in our tests, r²SCAN with a U made the strongest coupling 1.3 to 1.9 times the measured one."}, "notes": ["The moments are spins alone, and a site's is that within a sphere whose radius is about 0.4 of its atom's shortest bond.", "A label such as O2 counts that element's sites, in the structure's order.", "The values with spin–orbit coupling rest on a further run, with no atom moved and the spins started along c. All the others leave it out.", "In our tests on ten oxides and oxychlorides of divalent Cu, the gap in r²SCAN with a U missed measured ones by 0.4 eV on average, and was from 1.0 too narrow to 0.4 too wide.", "With spin–orbit coupling a gap in r²SCAN+U is usually too narrow, so it needn't be nearer the real one than the gap without."], "caution": "Some of these results are doubtful; see the notes after them.", "values": {"magnetic_order": "antiferromagnetic", "kind_of_order_is_decided_in_this_method": true, "net_moment_μB_per_formula_unit": 0.0, "site_moments_μB": {"Cu": [0.69, -0.69], "O2": [0.05, -0.05]}, "with_spin_orbit": {"sizes_of_spin_moments_μB": {"Cu": 0.69}}, "without_it_on_the_same_k_points": {"sizes_of_spin_moments_μB": {"Cu": 0.69}}, "list_of_orders": [{"order": "the ground state's order (spins opposed in all of the Cu–Cu pairs at 5.78 Å and half at 6.04 Å)", "energy_meV_per_magnetic_atom": -0.7}, {"order": "parallel spins", "energy_meV_per_magnetic_atom": 0}, {"order": "spins opposed in none of the Cu–Cu pairs at 5.78 Å and all at 6.04 Å", "energy_meV_per_magnetic_atom": 0.1}, {"order": "spins opposed in half of the Cu–Cu pairs at 5.78 Å and half at 6.04 Å", "energy_meV_per_magnetic_atom": 0.9}]}, "structure": {"cell": {"a": 5.784, "c": 8.894}, "sites": [["Ba", "4d", 0, 0.5, 0.25], ["Cu", "2a", 0, 0, 0], ["U", "2b", 0, 0, 0.5], ["O", "4e", 0, 0, 0.2724], ["O", "8h", 0.2431, 0.2431, 0]], "relaxed_in": "r²SCAN+U (U = 3 eV on Cu)", "starting_structure": "a calculated one from the Materials Project"}, "ground_state": {"method": "r²SCAN+U", "program": "dft", "energy_above_hull_meV_per_atom": 16}, "notes_on_the_results": {"notes": ["By their coarse meshes of k-points, the list's energies can be several meV off.", "Spins are opposed in all of the Cu–Cu pairs at 5.78 Å and in half at 6.04 Å. The spins form alternating (110) layers, 4.1 Å apart.", "This is the lowest state found from five collinear starts. The list's distances and energies, per Cu, are from rougher runs with fewer k-points, on the structure relaxed from parallel spins. With the full k-points, and relaxed only where that promised a gain, this state lies 0.6 meV per Cu below parallel spins. Relaxing this order promised next to no gain, so its structure is the one to which the parallel start relaxed. The list leaves out the state without moments, which lies at +570.", "The electrons with a U may settle in several states, and this is the lowest that a search found in this cell."]}}